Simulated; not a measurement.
{"formula": "Zr2MoNi", "space_group": "P4/mmm", "property": "electric field gradients and quadrupole couplings", "method": {"name": "r²SCAN", "program": "our DFT code", "known_error": "In our tests on 74 crystals, 83 quadrupole couplings of various elements lay typically 10% from the measured ones, and within 25% four times in five, though small ones can be far off."}, "notes": ["The gradients are for atoms at rest. Vzz is the tensor's principal value of largest size. A coupling is the size of eQVzz/h, for the isotope's tabulated quadrupole moment Q (Stone, IAEA, INDC(NDS)-0833, 2021).", "The gradient at Ni is less sure than the known error says. In our repeats of gradients over 0.3 × 10²¹ V/m² that passed our other checks, our DFT code's and VASP's sizes differed by over a quarter at 17 of 48 sites of Ni and 12 of 44 of Ir, against 4% of all others."], "caution": "Some of these results are doubtful; see the notes after them.", "values": {"sites": {"Zr": {"Vzz_1e21_V_per_m2": 4.14, "asymmetry": 0.0, "isotope": "91Zr", "quadrupole_coupling_size_MHz": 17.6, "highest_NQR_line_MHz": 5.29}, "Mo": {"Vzz_1e21_V_per_m2": 6.5, "asymmetry": 0.0, "Vzz_axis": "along c", "isotope": "95Mo", "quadrupole_coupling_size_MHz": 3.46, "highest_NQR_line_MHz": 1.04}, "Ni": {"Vzz_1e21_V_per_m2": -3.2, "asymmetry": 0.0, "isotope": "61Ni", "quadrupole_coupling_size_MHz": 12.5, "highest_NQR_line_MHz": 6.26}}}, "structure": {"cell": {"a": 3.304, "c": 6.405}, "sites": [["Zr", "2g", 0, 0, 0.252], ["Mo", "1c", 0.5, 0.5, 0], ["Ni", "1d", 0.5, 0.5, 0.5]], "relaxed_in": "r²SCAN", "starting_structure": "a calculated one from the Alexandria database"}, "ground_state": {"method": "r²SCAN", "program": "our DFT code", "energy_above_hull_meV_per_atom": 94, "magnetic_order": "none"}, "notes_on_the_results": {"notes": ["By Löwdin's projections, Mo's d orbitals hold 5.53 electrons, and dxy + dx²−y² − (dxz + dyz)/2 − dz² is −0.04, with z along the axis of Vzz. These counts move charge from anions to cations, so they compare only between sites with like neighbours, and to about 0.03 electron. A positive imbalance makes Vzz more positive, but uneven p orbitals, which aren't counted, often outweigh it.", "At Zr and Ni, a coarser mesh of k-points may change the gradient by up to a quarter, or by 0.04 × 10²¹ V/m² where it is small."]}, "run_times": {"this_property": ["Our DFT code, r²SCAN single point with electric field gradients (4 atoms, 13,824 k-points): 10 s on 16 vCPUs (AMD EPYC).", "Our DFT code, r²SCAN single point with electric field gradients (4 atoms, 5,776 k-points): 34 s on 4 vCPUs (Intel Xeon).", "Our DFT code, r²SCAN single point (4 atoms, 3,072 k-points): 24 s on 4 vCPUs (Intel Xeon).", "Together these used 6.5 vCPU-minutes."]}}